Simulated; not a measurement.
{"formula": "BaUZrO6", "space_group": "P-31c", "property": "Bader charges", "method": {"name": "r²SCAN, with Bader's analysis of the density", "program": "our DFT code", "known_error": "In our tests on over 100 crystals, our DFT code's and VASP's mean charges of an element differed by 0.01 e in the median, and by about 0.3 e at most, in perchlorates, where our DFT code's match a calculation with all the electrons."}, "notes": ["A Bader charge is not an oxidation state: in a salt it's usually smaller, and in an alloy it also counts how the atoms share the space.", "Our own script averages the atoms' charges, and gives any maximum of the density on a bond between two like atoms of a non-metal or metalloid to those atoms.", "The values leave out spin–orbit coupling.", "The remaining notes are on the crystal's structure and ground state.", "Where empty 5f levels set the gap, that in r²SCAN can be far narrower than a hybrid functional's, and we haven't tested it against measurement.", "With spin–orbit coupling a gap in r²SCAN is usually too narrow, so it needn't be nearer the real one than the gap without."], "values": {"mean_charges_e": {"Ba": 1.7, "U": 2.96, "Zr": 2.63, "O": -1.21}, "mean_basin_volumes_Å3": {"Ba": 26.4, "U": 14.6, "Zr": 10.4, "O": 17.4}}, "structure": {"cell": {"a": 5.7, "c": 11.068}, "sites": [["Ba", "2b", 0, 0, 0], ["U", "2c", "1/3", "2/3", 0.25], ["Zr", "2d", "2/3", "1/3", 0.25], ["O", "12i", 0.0027, 0.3832, 0.15]], "relaxed_in": "r²SCAN", "starting_structure": "a calculated one from the Alexandria database"}, "ground_state": {"method": "r²SCAN", "program": "our DFT code", "energy_above_hull_meV_per_atom": 74, "magnetic_order": "none"}, "run_times": {"this_property": ["Our DFT code, r²SCAN single point with Bader charges (18 atoms, 150 k-points): 39 s on 4 vCPUs (Intel Xeon)."]}}